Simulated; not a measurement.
{"formula": "VPt4Zn3", "space_group": "P4/mmm", "property": "magnetic ground state among collinear orders", "method": {"name": "r²SCAN", "program": "dft", "known_error": "On metals of V to Ni other than oxides and halides in our tests, it told rightly whether a magnet has a net moment or is an antiferromagnet in 82 of 96, made strong magnets' net moments 14% too large on average, and gave moments to 13 of 22 that have no magnetic order. Its competing phases and elements may have used any of our builds. Put on one zero, their energies agreed within 0.13 meV per atom in nine of ten, but about one magnetic run in fifty ended in another state."}, "notes": ["The moments are spins alone, and a site's is that within a sphere whose radius is about 0.4 of its atom's shortest bond.", "The values with spin–orbit coupling rest on a further run, with no atom moved and the spins started along c. All the others leave it out.", "Plain r²SCAN's moments in the antiferromagnetic metals that we tested were about right where the measured ones are large, but 1 to 2 μB too high where those are about 2 μB or less. Plain r²SCAN also gives moments, small or large, to many metals that have no magnetic order."], "caution": "Some of these results are doubtful; see the notes after them.", "values": {"magnetic_order": "antiferromagnetic", "kind_of_order_is_decided_in_this_method": true, "net_moment_μB_per_formula_unit": 0.0, "site_moments_μB": {"V": [1.61, -1.61]}, "with_spin_orbit": {"sizes_of_spin_moments_μB": {"V": 1.55}}, "without_it_on_the_same_k_points": {"sizes_of_spin_moments_μB": {"V": 1.57}}, "list_of_orders": [{"order": "the ground state's order (spins opposed in half of the V–V pairs at 2.82 Å, all at 3.99 Å and none at 14.32 Å)", "energy_meV_per_magnetic_atom": -79}, {"order": "spins opposed in half of the V–V pairs at 2.82 Å, all at 3.99 Å and half at 14.32 Å", "energy_meV_per_magnetic_atom": -76}, {"order": "spins opposed in half of the V–V pairs at 2.82 Å, all at 3.99 Å and all at 14.32 Å", "energy_meV_per_magnetic_atom": -70}, {"order": "spins opposed in all of the V–V pairs at 2.82 Å, none at 3.99 Å and none at 14.32 Å", "energy_meV_per_magnetic_atom": -39}, {"order": "parallel spins", "energy_meV_per_magnetic_atom": 0}]}, "structure": {"cell": {"a": 2.822, "c": 14.316}, "sites": [["V", "1a", 0, 0, 0], ["Pt", "2h", 0.5, 0.5, 0.1275], ["Pt", "2h", 0.5, 0.5, 0.3764], ["Zn", "1b", 0, 0, 0.5], ["Zn", "2g", 0, 0, 0.2542]], "relaxed_in": "r²SCAN", "starting_structure": "a calculated one from the Alexandria database"}, "ground_state": {"method": "r²SCAN", "program": "dft", "energy_above_hull_meV_per_atom": 9}, "notes_on_the_results": {"notes": ["By their coarse meshes of k-points, the list's energies can be several meV off.", "Spins are opposed in half of the V–V pairs at 2.82 Å and in all at 3.99 Å. The spins form alternating (100) layers, 2.8 Å apart.", "This is the lowest state found from ten collinear starts. The list's distances and energies, per V, are from rougher runs with fewer k-points, on the structure relaxed from parallel spins. With the two compared states relaxed and with the full k-points, this state lies 85 meV per V below parallel spins. The list leaves out further states, from −34 up."]}}